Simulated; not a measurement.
{"formula": "PbCuP2O7", "space_group": "P2_1/c", "property": "refractive index and optical absorption", "method": {"name": "r²SCAN by independent particles, moved to HSE06's gap, without excitons, local fields, phonons or spin–orbit coupling", "program": "dft", "known_error": "We have no test on magnets, and in our tests on 54 other crystals with direct gaps over 1.2 eV, it missed the refractive index measured below the gap by 3% on average."}, "notes": ["The onsets share the error of HSE06's gap. In our tests on nine magnetic oxides of copper, HSE06's gap was always wider than the measured one, by 1.4 eV on average.", "Coordinates of k are in the reciprocal axes of the conventional cell.", "The remaining notes are on the crystal's structure and ground state.", "r²SCAN can choose the wrong magnetic order, or give one to a crystal that really has none."], "caution": "Some of these results are doubtful; see the notes after them.", "structure": {"cell": {"a": 5.431, "b": 8.199, "c": 13.644, "beta": 112.89}, "sites": [["Pb", "4e", 0.0106, 0.1689, 0.2223], ["Cu", "4e", 0.3242, 0.6423, 0.6133], ["P", "4e", 0.3331, 0.1952, 0.0122], ["P", "4e", 0.4048, 0.0357, 0.6602], ["O", "4e", 0.1144, 0.1813, 0.9028], ["O", "4e", 0.1705, 0.0583, 0.6927], ["O", "4e", 0.2803, 0.0954, 0.0975], ["O", "4e", 0.328, 0.1159, 0.5456], ["O", "4e", 0.3412, 0.6213, 0.7632], ["O", "4e", 0.3825, 0.6633, 0.4814], ["O", "4e", 0.4748, 0.6413, 0.1507]], "relaxed_in": "r²SCAN", "starting_structure": "a calculated one from the Materials Project"}, "values": {"refractive_index_at_long_wavelengths": 1.78, "electronic_permittivity": 3.16, "refractive_index_at_589_nm": 1.8, "refractive_index_at_589_nm_by_polarisation": {"at 34° from a": 1.77, "along b": 1.81, "at 11° from c": 1.83}, "birefringence_at_long_wavelengths": 0.051, "birefringence_at_589_nm": 0.061, "abbe_number": 41, "onset_of_direct_absorption_at_1_per_μm_eV": 3.99, "onset_above_band_gap_eV": 0.05, "onset_of_direct_absorption_at_10_per_μm_eV": 4.66, "direct_absorption_at_589_nm_per_μm": 0, "efficiency_of_an_ideal_solar_cell_0.5_μm_thick_by_direct_absorption_percent": 0.0}, "ground_state": {"method": "r²SCAN", "program": "dft", "energy_above_hull_meV_per_atom": 0, "magnetic_order": "antiferromagnetic"}, "notes_on_the_results": {"notes": ["Every transition is moved up by 2.22 eV, which makes the least direct gap 3.96 eV, as in HSE06. That is also its band gap, to within 0.02 eV.", "The transition across r²SCAN's least direct gap, at the zone-boundary point k = (0.5, 0, 0), is forbidden or nearly so: its Kane energy 2|p|²/m is under 0.01 eV. No transition at that point up to 3.0 eV higher has a mean Kane energy of 1 eV.", "Some polarisation reaches 1 per μm at 3.98 eV, and at 4.13 eV all of them do, a spread of 0.16 eV. The first polarisation lies at 29° from a and the last at 39° from a, 68° apart.", "Up to 11 eV, the mean ε₂, smoothed by 0.1 eV, has peaks of 0.64 at 4.7 eV, 0.68 at 5.6 eV, 0.62 at 7.0 eV and 3.3 at 9.6 eV.", "The shift exceeds the gap that it corrects, so the strength of the absorption near the edge is uncertain. Where that absorption is strong, the index is uncertain too, even at long wavelengths. In a magnet one shift for all transitions is crude, and those within an ion's own shell, which colour many such crystals, are missing. If p, d or f levels of Pb form a band edge, spin–orbit coupling mixes them, which can brighten a weak or forbidden transition, though not one that parity forbids, and can shrink the spread between polarisations.", "The remaining notes are on the crystal's structure and ground state.", "Without a U, the gap in r²SCAN of a compound with moments on an open d shell can be several times too narrow."]}, "run_times": {"this_property": ["HSE06 single point with band energies (44 atoms, 18 k-points, bands at 6 k-points, spin-polarised): 99 s on 32 vCPUs (AMD EPYC).", "r²SCAN single point with independent-particle optics (44 atoms, 72 k-points, 36-point k-mesh for the optics, 294 bands, k·p interpolation between the k-points, spin-polarised): 2.9 min on 16 vCPUs (AMD EPYC).", "r²SCAN single point with independent-particle optics (44 atoms, 72 k-points, 1 k-point for the optics, 61 empty bands, spin-polarised): 2.4 min on 16 vCPUs (AMD EPYC).", "Together these used 2.3 vCPU-hours."]}}